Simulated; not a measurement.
{"formula": "CuGaTeS", "space_group": "Cc", "property": "point defect", "of": {"defect": "S vacancy"}, "method": {"name": "r²SCAN supercell at one k-point, searched from several starting structures in PBEsol, corrected for its size, and set against HSE06's band edges", "program": "VASP 6.6.1, with our DFT code for the band edges and the permittivity, and pydefect 0.10.1 for the correction", "known_error": "Seven anion vacancies' levels were 0.6 eV from measured ones on average; formation energies were 0.5 eV off for Schottky and Frenkel pairs, nearly all in halides, and a like calculation of neutral oxygen vacancies was 0.8 eV off."}, "notes": ["Charges from +2 to −2 were calculated, in a supercell of 48 atoms whose images lie 10.6 Å apart. There, at one mean-value k-point, away from Γ, VASP relaxed 13 defect structures with PBEsol, and then, with r²SCAN, the best at each charge that the defect held. A relaxation stops, often at its first step in the second functional, once it is predicted to gain under 4 meV more in the first or 8 meV in the second, and that gain is counted. One that runs out of steps may have up to 50 meV left. The size correction (after Kumagai and Oba) uses a static permittivity of 11.8 to 12.9 by axis.", "The remaining notes are on the crystal's structure and ground state.", "r²SCAN puts Cu's and Ag's filled d levels too high, so such a compound's gap is typically 0.6 to 1.1 eV too narrow, and can close."], "caution": "Some of these results are doubtful; see the notes after them.", "structure": {"cell": {"a": 8.021, "b": 8.025, "c": 6.854, "beta": 124.91}, "sites": [["Cu", "4a", 0, 0.1517, 0], ["Ga", "4a", 0.0433, 0.3916, 0.4996], ["Te", "4a", 0.1456, 0.1189, 0.7502], ["S", "4a", 0.1524, 0.3752, 0.2495]], "relaxed_in": "r²SCAN", "starting_structure": "a calculated one from the Open Quantum Materials Database"}, "values": {"host_band_gap_eV": 1.62, "stable_charges": [2, 0, -2], "transition_levels": [{"charges": "+2/0", "above_valence_band_eV": 0.09, "below_conduction_band_eV": 1.53}, {"charges": "0/-2", "above_valence_band_eV": 1.09, "below_conduction_band_eV": 0.54}], "formation_energy_with_fermi_level_at_valence_band_top_eV": {"+2": 1.52, "+1": 2.6, "0": 1.7, "-2": 3.88}, "formation_energy_with_fermi_level_in_mid_gap_eV": 1.7, "growth_for_these_energies": {"favours_the_defect": "most", "chemical_potentials_from_elements_at_0_K_eV": {"S": -1.22}, "in_equilibrium_with": ["the phases into which the crystal would decompose, in its place", "solid CuGaS₂ from the Materials Project", "solid CuGaTe₂ from the Materials Project", "solid Cu₅Ga (structure by analogy)", "solid GaTe from the Materials Project"]}, "opposite_growth": {"chemical_potentials_from_elements_at_0_K_eV": {"S": -0.73}, "in_equilibrium_with": ["the phases into which the crystal would decompose, in its place", "elemental Te", "solid CuGaS₂ from the Materials Project", "solid CuGaTe₂ from the Materials Project"], "adds_to_formation_energy_eV": 0.48}}, "ground_state": {"method": "r²SCAN", "program": "our DFT code", "energy_above_hull_meV_per_atom": 40, "magnetic_order": "none"}, "notes_on_the_results": {"notes": ["Aligned by the mean electrostatic potential, HSE06's valence-band top lies 0.53 eV below r²SCAN's, and its conduction-band bottom 0.17 eV above r²SCAN's, whose gap is 0.92 eV with the supercell's settings. These values leave out spin–orbit coupling, which narrows the ground state's gap by 0.03 eV. Unless it is said below, a deep level stays put while those edges move, so its depth changes by that edge's shift.", "The level (+2/0) takes more than one electron at once (negative U), and there the charge +1 lies 0.99 eV higher. The level (0/−2) takes more than one electron at once (negative U), and there the charge −1 lies 0.51 eV higher.", "At a charge of +2, its 2 nearest Cu (at first 2.29 Å away) move about 0.8 Å outwards, and its 2 nearest Ga (at first 2.34 Å away) move about 0.65 Å outwards. At a charge of 0, its 2 nearest Cu (at first 2.29 Å away) move about 0.7 Å outwards, and its 2 nearest Ga (at first 2.34 Å away) move about 0.45 Å inwards. At a charge of −2, its 2 nearest Cu (at first 2.29 Å away) move about 0.05 Å inwards, and its 2 nearest Ga (at first 2.34 Å away) move about 0.6 Å inwards.", "These energies put the crystal 40 meV per atom above its competing phases of other formulas, so it is taken as level with them, which narrows the chemical potentials' range or fixes them.", "That near the valence-band top, and at so high a charge, (+2/0) may not lie in the gap at all, given the error of the correction for the cell's size. Not every starting structure settled in the search for a distortion that traps an electron at a charge of +2, so a lower state at a charge of +1 may have been missed.", "These further numbers aren't settled. At a charge of +1 the search for a trapped electron found one that is bound by 1.06 eV, but its level reached the gap's other edge, where this method can't follow it. The distortion that traps the electron costs 0.29 eV, so that its light would peak at 0.27 eV.", "These numbers aren't settled, and are only for information. With the Fermi level at the valence-band top, the formation energy came out at 3.29 eV at a charge of −1.", "The level (+2/0) lies inside r²SCAN's own valence band, and would leave the gap if it moved with that edge to HSE06's."]}, "run_times": {"this_property": ["Our DFT code, r²SCAN single point (8 atoms, 60 k-points): 13 s on 4 vCPUs (AMD EPYC).", "Our DFT code, HSE06 single point with band energies (8 atoms, 80 k-points, bands at 4 k-points): 2.7 min on 16 vCPUs (AMD EPYC).", "Our DFT code, r²SCAN single point with band energies (8 atoms, 5×5×5 k-mesh, bands at 4 k-points): 18 s on 4 vCPUs (AMD EPYC).", "Our DFT code, r²SCAN DFPT Γ-point phonons, permittivity and Born charges with their ground state (8 atoms, 128 k-points, further k-points of its own for the field's response): 3.0 min on 16 vCPUs (AMD EPYC).", "pydefect, finite-size charge corrections, 22 runs: 2 to 4 s each on 4 vCPUs (AMD EPYC), summing to 66 s.", "Its runs, timed or not, include those on the perfect crystal, and any on an element, but not those behind its hull of competing phases."]}}